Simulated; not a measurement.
{"material": "W3CoB3", "space_group": "Cmcm (63)", "method": "Plane-wave PAW DFT in our DFT code, on a perfect, fully ordered crystal, which may really be disordered, or stable only at another pressure or temperature. The main method, r²SCAN, relaxed it at 0 K within its space group, and searched its primitive cell for a lower electronic or magnetic state. Its Fermi surface is in r²SCAN, PBEsol, LAK (the meta-GGA of Lebeda, Aschebrock and Kümmel), HSE06 and r²SCAN with spin–orbit coupling, all from that structure and any moments, with no further search. Spin–orbit coupling is left out unless it's named. The interpolated bands were cut into sheets at a row of energies, for a thermal mean at 295 K, and Chambers's formula was summed over the electrons' semiclassical orbits on them, without magnetic breakdown. Except in any section on phonons, the scattering isn't calculated. Every state is assumed to have either the same mean free path λ or the same relaxation time, whose size then cancels from the weak-field Hall coefficient. In r²SCAN, PBEsol, LAK, HSE06 and r²SCAN with spin–orbit coupling the sheets are the program's coarser ones, since the run with the usual ones failed. The Hall tensors for assumed scattering in r²SCAN, PBEsol, LAK, HSE06 and r²SCAN with spin–orbit coupling, at 295 K, and any bands' parts of them, come instead from further runs, in which our own code summed the weak-field limit of Chambers's formula over the sheets' triangles, with no orbits. Those sheets were cut at the usual accuracy.", "definitions": "The Hall tensor R is that of E = (R B) × J, and is negative for electrons. Its mean is a third of its trace. The Hall density is 1/|eR|, from that mean, and counts the carriers only for a single round pocket. ρλ is the resistivity times an equal path, and its mean is that of the mean conductivity. The Hall mobility is the size of the mean R over the mean resistivity, so in an anisotropic metal it mixes directions. It's left out where the anisotropy is extreme, or puts it above the mobility for every choice of axes. The ballistic conductance is per area of the named plane. x lies along a, y in the plane of a and b, and z at right angles to both.", "tests": "Our tests, as shares of a Hall tensor's largest component (or of 0.5e-10 m³/C, if that is more), for assumed scattering: in the main method, finer meshes and sheets moved about 4,000 metals' tensors at 0 K by a median 0.3%, about one in 100 by over 10%, and the worst by 56%. Our own sum over the triangles stands in for the orbits where the usual sheets failed, where ρλ differs over tenfold between directions, or where the tensors at 0 and 295 K lie very far apart. In PBEsol, VASP with BoltzTraP2 repeated 131 cells of up to 8 atoms within a median 2.5% for equal paths and 5% for equal times, though a tenth were over about 20% off, and the worst 73%. The finer settings moved the mean transverse magnetoresistance at 100 T nm by a median 0.3% of itself and up to 20%, where it's over 0.001%. HSE06's k-mesh is twice as coarse as the others', and neither it nor the phonons' meshes were tested.", "lab_check": "Our Hall coefficients missed their lab check, which was fixed beforehand for equal paths. In 15 nonmagnetic compounds at room temperature, two of them silicides and none an aluminide, the main method's differed from the measured ones by a median 59%, with one sign wrong, and 5 of 14 elements' signs were wrong too. For equal times the compounds' differed by 57%, with no sign wrong. With the phonons' own scattering they differed by 39%, with no sign wrong, in the 14 that gave a value. Most of the measurements are of films or were read off figures, and three doubtful ones were left out. Other studies of three of our worst misses, which we looked for only afterwards, differ from those used by up to tenfold and lie nearer to ours, so these figures may overstate our errors up to twofold.", "doubts": ["Some of these results are doubtful; see the notes after them."], "with_the_phonons'_scattering": "Its phonons weren't calculated, so its stability is unchecked too.", "Hall_coefficient_at_295_K_for_assumed_scattering_1e-10_m3_C": {"r²SCAN": {"equal_mean_free_paths": {"field along a": 3.19, "field along b": 3.63, "field along c": -3.93, "mean": 0.967}, "equal_relaxation_times": {"field along a": 5.65, "field along b": 0.953, "field along c": -7.77, "mean": -0.39}}, "PBEsol": {"equal_mean_free_paths": {"field along a": 3.32, "field along b": 3.34, "field along c": -2.9, "mean": 1.25}, "equal_relaxation_times": {"field along a": 4.97, "field along b": 0.823, "field along c": -7.22, "mean": -0.478}}, "LAK": {"equal_mean_free_paths": {"field along a": 2.55, "field along b": 2.97, "field along c": -3.82, "mean": 0.569}, "equal_relaxation_times": {"field along a": 5.18, "field along b": 0.108, "field along c": -7.31, "mean": -0.674}}, "HSE06": {"equal_mean_free_paths": {"field along a": 5.96, "field along b": 1.35, "field along c": -7.47, "mean": -0.05}, "equal_relaxation_times": {"field along a": 10.1, "field along b": -0.245, "field along c": -8.96, "mean": 0.304}}, "r²SCAN with spin–orbit coupling": {"equal_mean_free_paths": {"field along a": 5.87, "field along b": 2.85, "field along c": 1.74, "mean": 3.48}, "equal_relaxation_times": {"field along a": 9.41, "field along b": 1.57, "field along c": -6.01, "mean": 1.66}}}, "its_mean_for_equal_paths": {"sign": "It's within 0.05e-10 m³/C of zero in at least one method, so its sign is unsure.", "range_across_methods_1e-10_m3_C": 3.53, "as_percent_of_their_mean_size": 280.0, "equal_times_give_the_opposite_sign_in": ["r²SCAN", "PBEsol", "LAK"]}, "from_that_mean": {"r²SCAN with spin–orbit coupling": {"sign": "as of holes", "Hall_density_1e22_per_cm3": 1.79, "Hall_density_per_atom": 0.183, "Hall_mobility_for_each_nm_of_path_cm2_V_s": 1.53}}, "by_band_in_r²SCAN_for_equal_paths": {"about": "The bands near the Fermi level, upwards in energy, but for those with next to no part. Two that a screw axis sticks together on a face of the zone count as one.", "bands": [{"percent_of_the_conductivity": 0.0, "part_of_the_mean_Hall_coefficient_1e-10_m3_C": 0.03}, {"percent_of_the_conductivity": 52.1, "part_of_the_mean_Hall_coefficient_1e-10_m3_C": 8.51}, {"percent_of_the_conductivity": 47.9, "part_of_the_mean_Hall_coefficient_1e-10_m3_C": -7.57}, {"percent_of_the_conductivity": 0.0, "part_of_the_mean_Hall_coefficient_1e-10_m3_C": -0.006}]}, "magnetoresistance": {"about": "The rise of the resistivity in a field, in % and to no finer than 0.001, for equal paths. It depends only on the field times the path. A mean is over fields and currents along x, y and z. These values have no lab check.", "transverse_mean": {"r²SCAN": {"100 T nm": 4.5, "1000 T nm": 95.0}, "PBEsol": {"100 T nm": 4.3, "1000 T nm": 93.0}, "LAK": {"100 T nm": 4.6, "1000 T nm": 95.0}, "HSE06": {"100 T nm": 4.6, "1000 T nm": 97.0}, "r²SCAN with spin–orbit coupling": {"100 T nm": 3.2, "1000 T nm": 76.0}}, "longitudinal_mean": {"r²SCAN": {"100 T nm": 2.3, "1000 T nm": 32.0}, "PBEsol": {"100 T nm": 2.2, "1000 T nm": 31.0}, "LAK": {"100 T nm": 2.3, "1000 T nm": 33.0}, "HSE06": {"100 T nm": 2.5, "1000 T nm": 35.0}, "r²SCAN with spin–orbit coupling": {"100 T nm": 1.2, "1000 T nm": 21.0}}, "in_r²SCAN_at_100_T_nm": {"field along x": {"current along x": 2.0, "current along y": 5.3, "current along z": 3.7}, "field along y": {"current along x": 5.0, "current along y": 2.8, "current along z": 5.6}, "field along z": {"current along x": 3.5, "current along y": 4.1, "current along z": 2.0}}}, "Fermi_surface": {"r²SCAN": {"rho_lambda_1e-16_ohm_m2": {"along a": 17.1, "along b": 25.1, "along c": 13.2, "mean": 17.2}, "mean_speed_1e5_m_s": 3.56, "ballistic_conductance_1e15_S_m2": {"(001)": 0.51, "(100)": 0.434, "(010)": 0.339, "(110)": 0.427, "(101)": 0.442, "(011)": 0.42, "(111)": 0.433}}, "PBEsol": {"rho_lambda_1e-16_ohm_m2": {"along a": 17.1, "along b": 24.3, "along c": 13.0, "mean": 17.0}, "mean_speed_1e5_m_s": 3.46, "ballistic_conductance_1e15_S_m2": {"(001)": 0.515, "(100)": 0.434, "(010)": 0.347, "(110)": 0.429, "(101)": 0.444, "(011)": 0.429, "(111)": 0.437}}, "LAK": {"rho_lambda_1e-16_ohm_m2": {"along a": 17.1, "along b": 25.7, "along c": 13.2, "mean": 17.3}, "mean_speed_1e5_m_s": 3.63, "ballistic_conductance_1e15_S_m2": {"(001)": 0.509, "(100)": 0.433, "(010)": 0.333, "(110)": 0.426, "(101)": 0.441, "(011)": 0.417, "(111)": 0.431}}, "HSE06": {"rho_lambda_1e-16_ohm_m2": {"along a": 20.4, "along b": 28.5, "along c": 14.7, "mean": 19.7}, "mean_speed_1e5_m_s": 4.56, "ballistic_conductance_1e15_S_m2": {"(001)": 0.454, "(100)": 0.371, "(010)": 0.297, "(110)": 0.366, "(101)": 0.378, "(011)": 0.371, "(111)": 0.371}}, "r²SCAN with spin–orbit coupling": {"rho_lambda_1e-16_ohm_m2": {"along a": 22.1, "along b": 30.0, "along c": 19.0, "mean": 22.8}, "mean_speed_1e5_m_s": 2.82, "ballistic_conductance_1e15_S_m2": {"(001)": 0.364, "(100)": 0.335, "(010)": 0.277, "(110)": 0.329, "(101)": 0.339, "(011)": 0.317, "(111)": 0.332}}}, "at_0_K": {"Hall_coefficient_1e-10_m3_C": {"r²SCAN": {"equal_mean_free_paths": {"field along a": 2.66, "field along b": 7.3, "field along c": -6.38, "mean": 1.19}, "equal_relaxation_times": {"field along a": 5.71, "field along b": 3.22, "field along c": -9.24, "mean": -0.105}}}, "largest_change_of_a_component_with_finer_meshes_and_sheets_in_r²SCAN": {"equal_mean_free_paths": {"1e-10_m3_C": 0.028, "percent_of_the_largest_component": 0.4}, "equal_relaxation_times": {"1e-10_m3_C": 0.048, "percent_of_the_largest_component": 0.5}}}, "copper_calculated_likewise": {"Hall_coefficient_at_295_K_1e-10_m3_C": {"with_the_phonons'_scattering": {"r²SCAN": -0.399, "PBEsol": -0.389, "RPBE": -0.477}, "equal_mean_free_paths": {"r²SCAN": -0.357, "PBEsol": -0.358, "LAK": -0.35, "HSE06": -0.375}, "equal_relaxation_times": {"r²SCAN": -0.452, "PBEsol": -0.453, "LAK": -0.444, "HSE06": -0.472}}, "transverse_magnetoresistance_at_100_T_nm_percent": {"r²SCAN": 0.027, "PBEsol": 0.027, "LAK": 0.027, "HSE06": 0.028}}, "structure_in_r²SCAN": {"conventional_cell": {"lengths_A": [3.1677, 8.4111, 10.7265], "angles_deg": [90.0, 90.0, 90.0]}, "primitive_vectors_A": [[1.5839, -4.2056, 0.0], [1.5839, 4.2056, 0.0], [0.0, 0.0, 10.7265]], "fractional_sites": [["W", 0.9986, 0.0014, 0.25], ["W", 0.0014, 0.9986, 0.75], ["W", 0.7114, 0.2886, 0.1064], ["W", 0.2886, 0.7114, 0.6064], ["W", 0.7114, 0.2886, 0.3936], ["W", 0.2886, 0.7114, 0.8936], ["Co", 0.0, 0.0, 0.0], ["Co", 0.0, 0.0, 0.5], ["B", 0.2915, 0.7085, 0.25], ["B", 0.7085, 0.2915, 0.75], ["B", 0.5849, 0.4151, 0.6022], ["B", 0.4151, 0.5849, 0.1022], ["B", 0.5849, 0.4151, 0.8978], ["B", 0.4151, 0.5849, 0.3978]]}, "notes_on_the_results": {"doubts": ["In HSE06 the program warned of a possible lower state, with a gap or unpaired spins, though true metals can get that warning too. None was searched for.", "The mean Hall coefficient's sign depends on the scattering: r²SCAN's for equal paths is the opposite of that for equal times, and so may be wrong.", "In r²SCAN its bands' parts of the mean Hall coefficient for equal paths nearly cancel, so unequal scattering could change even its sign."]}, "run_times": ["r²SCAN relaxation of the crystal, with a search for lower electronic states, in our DFT code (14 atoms): 308 s on 32 vCPUs (Intel Xeon).", "r²SCAN Fermi sheets at 295 K, with their orbits in a magnetic field, in our DFT code, in which at least one calculation stopped for want of memory: 176 s on 16 vCPUs (Intel Xeon).", "r²SCAN Fermi sheets at 295 K, with their orbits in a magnetic field, in our DFT code (14 atoms): 158 s on 16 vCPUs (Intel Xeon).", "r²SCAN Fermi sheets at 0 K, with their orbits in a magnetic field, in our DFT code, 2 runs (14 atoms): 84 to 259 s each on 16 vCPUs (AMD EPYC, AMD EPYC 9755).", "PBEsol Fermi sheets at 295 K, with their orbits in a magnetic field, in our DFT code, in which at least one calculation stopped for want of memory: 164 s on 16 vCPUs (Intel Xeon).", "PBEsol Fermi sheets at 295 K, with their orbits in a magnetic field, in our DFT code (14 atoms): 132 s on 16 vCPUs (AMD EPYC 9755).", "LAK Fermi sheets at 295 K, with their orbits in a magnetic field, in our DFT code, in which at least one calculation stopped for want of memory: 213 s on 16 vCPUs (AMD EPYC).", "LAK Fermi sheets at 295 K, with their orbits in a magnetic field, in our DFT code (14 atoms): 164 s on 16 vCPUs (AMD EPYC).", "HSE06 Fermi sheets at 295 K, with their orbits in a magnetic field, in our DFT code, in which at least one calculation stopped for want of memory: 242 s on 16 vCPUs (AMD EPYC).", "HSE06 Fermi sheets at 295 K, with their orbits in a magnetic field, in our DFT code (14 atoms): 198 s on 16 vCPUs (AMD EPYC 9755).", "r²SCAN with spin–orbit coupling Fermi sheets at 295 K, with their orbits in a magnetic field, in our DFT code, in which at least one calculation stopped for want of memory: 511 s on 16 vCPUs (AMD EPYC).", "r²SCAN with spin–orbit coupling Fermi sheets at 295 K, with their orbits in a magnetic field, in our DFT code (14 atoms): 151 s on 16 vCPUs (AMD EPYC).", "r²SCAN Fermi sheets at 295 K, for the sum over their triangles, in our DFT code (14 atoms): 1,079 s on 16 vCPUs (Intel Xeon).", "PBEsol Fermi sheets at 295 K, for the sum over their triangles, in our DFT code (14 atoms): 741 s on 16 vCPUs (Intel Xeon).", "LAK Fermi sheets at 295 K, for the sum over their triangles, in our DFT code (14 atoms): 917 s on 16 vCPUs (Intel Xeon).", "HSE06 Fermi sheets at 295 K, for the sum over their triangles, in our DFT code (14 atoms): 1,673 s on 16 vCPUs (Intel Xeon).", "r²SCAN with spin–orbit coupling Fermi sheets at 295 K, for the sum over their triangles, in our DFT code, in which at least one calculation stopped for want of memory: 403 s on 16 vCPUs (AMD EPYC).", "r²SCAN with spin–orbit coupling Fermi sheets at 295 K, for the sum over their triangles, in our DFT code (14 atoms): 616 s on 32 vCPUs (AMD EPYC)."]}